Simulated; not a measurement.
{"reaction": "SiMe2(OMe)2 → SiMe(OMe)2 + Me", "what": "Loss of Me from dimethoxydimethylsilane as a radical, in the gas", "ligands": {"Me": "methyl", "OMe": "methoxo"}, "about": "Each species is calculated as one uncharged molecule in vacuum, in its lowest form found, whatever its form in a real solid, liquid or vapour. Molecules are chosen to fill series, and some have never been made.", "series": ["Loss of Me from MMe2(OMe)2 as a radical, in the gas", "Loss of Me from SiMe2Z2 as a radical, in the gas", "Loss of Me from SiMeₙ(OMe)₄₋ₙ as a radical, in the gas"], "method": {"program": "The DFT code, in Gaussian basis sets, with all electrons and scalar relativity (X2C).", "structures": "Shapes, conformers and spins were searched with the learned potential OrbMol-v2. The lowest few of each spin were then relaxed in PBE0-D3(BJ), which also gave the harmonic vibrations. That used x2c-TZVPPall on C and H, and the energies' basis on other atoms.", "energies": "Single points on those structures, each with a search for lower electronic states, in x2c-TZVPPall (quadruple zeta from K on) with added diffuse functions, and with no counterpoise correction. Open shells are unrestricted, and so is a singlet where that lowers it. Each species has the spin that is lowest in ωB97M-V, which is the main method. ωB97M(2) is a double hybrid.", "CCSD(T)": "On restricted Hartree–Fock orbitals, in x2c-TZVPPall, plus MP2's change on going to x2c-QZVPPall with added diffuse functions. Hf to Hg instead have cc-pwCVTZ-PP and cc-pwCVQZ-PP, with core potentials. The valence is correlated, with any shells just under it, and the rest is frozen. It isn't extrapolated to a complete basis.", "thermal_terms": "An ideal gas at 1 bar, of rigid rotors with PBE0-D3(BJ)'s unscaled harmonic vibrations. The entropy of modes under about 100 cm⁻¹ is damped by Grimme's formula. Only one conformer counts, so entropies and free energies of floppy molecules are rough. All the methods share these terms, and the spin–orbit shift.", "charges_and_bond_orders": "Intrinsic charges and spin populations come from the DFT code's own form of intrinsic atomic orbitals, and bond orders are Wiberg–Mayer indices in similar orbitals.", "spin_orbit_coupling": "Only degenerate radicals' first-order lowering is counted, from their PBE0 orbitals, or for a free atom from the DFT code's built-in PBE atom."}, "check_against_measurements": "On 36 measured main-group bond enthalpies (nearly all to H, halogens or alkyls, and none of them to Ga or In), ωB97M-V is off by a mean of 10 kJ/mol (3.1%), and passes the marks that were set beforehand. Its changes between like molecules are 18% off, and 40 of the 40 clear ones have the right sign. The other methods' mean errors are PBE0-D3(BJ) 4.7% on 39, r²SCAN-D4 5.4% on 39, ωB97M(2) 3.3%, CCSD(T) 3.3% on 38. Cases that the two ωB97M functionals were probably fitted to don't count for those.", "check_of_the_search": "Of 139 random reactions that were searched again, with 2.5 times the effort and other random starts, 0 of 263 species and 2 of 32 saddles came out over 4 kJ/mol lower. The largest fall in a barrier was 41 kJ/mol (13%). The reaction enthalpies moved by a mean of 0.1 kJ/mol (0.04%). That leaves out 1 whose repeat hadn't ended.", "products_less_reactants": {"enthalpy_at_298_K_kJ_per_mol": {"ωB97M-V": 409.5, "PBE0-D3(BJ)": 385.3, "r²SCAN-D4": 369.4, "ωB97M(2)": 405.8, "CCSD(T)": 398.9}, "agreement": "The 5 values agree on its sign. They span 40 kJ/mol, or 10% of ωB97M-V's.", "its_parts_kJ_per_mol": {"ωB97M-V electronic energy": 424.3, "spin–orbit shift": 0.0, "PBE0-D3(BJ) zero-point energy": -20.5, "heating to 298 K": 5.6}, "PBE0-D3(BJ)_entropy_at_298_K_J_per_mol_K": 168, "ωB97M-V_Gibbs_energy_at_1_bar_kJ_per_mol": {"298 K": 359, "500 K": 325, "700 K": 292}, "D3(BJ)_dispersion's_part_of_PBE0's_value_kJ_per_mol": 8.9}, "the_broken_bond_in_PBE0-D3(BJ)": {"ligand": "Me", "distances_Å": {"Si–C": 1.856}, "bond_order": 0.85, "relaxed_force_constant_N_per_m": 302, "ligand's_intrinsic_charge_e": -0.31, "ligand's_Bader_charge_e": -0.7, "electronic_energy_to_part_the_unrelaxed_fragments_kJ_per_mol": 440, "their_relaxation_afterwards_kJ_per_mol": {"the rest": -5, "the ligand": -35}}, "ceilings_on_the_rate": {"method": "A rough ceiling, as no path was searched: the equilibrium constant, times the rate at which the two products would rejoin if every collision of hard spheres 5 Å across did so, and at most kT/h. A barrier to rejoining, a change of spin or the need to line up makes the real rate lower, perhaps by powers of ten. It's the forward rate alone, in the high-pressure limit, so a small molecule at a reactor's pressure can be far slower, and a surface far faster. The rates aren't checked against measurements, and an error of 10 kJ/mol changes one 8-fold at 300 °C. The methods share their entropies, whose error can be tenfold too, and isn't in the spread.", "200 °C": {"log10_of_the_rate_per_s": {"ωB97M-V": -26.4, "PBE0-D3(BJ)": -23.7, "r²SCAN-D4": -22.0, "ωB97M(2)": -26.0, "CCSD(T)": -25.2}, "spread_across_methods_in_powers_of_ten": 4.4, "in_ωB97M-V": {"set_by": "the products' parting", "ΔH_kJ_per_mol": 410, "log10_of_the_prefactor_of_exp(−ΔH/RT)_per_s": 18.8}}, "300 °C": {"log10_of_the_rate_per_s": {"ωB97M-V": -18.5, "PBE0-D3(BJ)": -16.3, "r²SCAN-D4": -14.9, "ωB97M(2)": -18.2, "CCSD(T)": -17.6}, "spread_across_methods_in_powers_of_ten": 3.7, "in_ωB97M-V": {"set_by": "the products' parting", "ΔH_kJ_per_mol": 409, "log10_of_the_prefactor_of_exp(−ΔH/RT)_per_s": 18.8}}, "400 °C": {"log10_of_the_rate_per_s": {"ωB97M-V": -13.0, "PBE0-D3(BJ)": -11.2, "r²SCAN-D4": -9.9, "ωB97M(2)": -12.8, "CCSD(T)": -12.2}, "spread_across_methods_in_powers_of_ten": 3.1, "in_ωB97M-V": {"set_by": "the products' parting", "ΔH_kJ_per_mol": 409, "log10_of_the_prefactor_of_exp(−ΔH/RT)_per_s": 18.7}}}, "species": [{"species": "SiMe2(OMe)2", "name": "dimethoxydimethylsilane", "formula": "C4H12O2Si", "spin": "singlet", "starts_relaxed": {"by the learned potential": 32, "by DFT, until clearly higher": 1}, "in_PBE0-D3(BJ)": {"bonds_to_the_centre": [{"ligand": "Me", "count": 2, "distances_Å": {"Si–C": 1.856}, "bond_order": 0.85, "relaxed_force_constant_N_per_m": 302, "ligand's_intrinsic_charge_e": -0.31}, {"ligand": "OMe", "count": 2, "distances_Å": {"Si–O": 1.648}, "bond_order": 0.77, "relaxed_force_constant_N_per_m": 445, "ligand's_intrinsic_charge_e": -0.47}], "angles_degrees": {"C–Si–C": [114], "C–Si–O": [105, 112], "O–Si–O": [110]}, "centre's_charge_e": {"intrinsic": 1.55, "Bader": 3.07}, "dipole_moment_D": 0.25, "highest_filled_level_eV": -7.86, "orbital_gap_eV": 7.67, "zero_point_energy_kJ_per_mol": 418.0, "entropy_at_298_K_J_per_mol_K": 431, "strongest_harmonic_infrared_bands_[cm⁻¹,km/mol]": [[815, 130], [868, 127], [879, 180], [1143, 405], [1213, 152]], "atoms_Å": "Si 0.000 0.000 0.000; C 1.191 1.265 -0.651; H 1.466 1.048 -1.685; H 2.103 1.279 -0.051; H 0.757 2.267 -0.615; C 0.663 -1.733 -0.014; H 1.563 -1.812 0.599; H -0.076 -2.438 0.371; H 0.915 -2.040 -1.031; C -2.187 1.055 -1.149; O -1.375 -0.069 -0.906; H -1.691 1.773 -1.809; H -3.104 0.719 -1.636; H -2.456 1.569 -0.220; C -1.238 -0.191 2.376; O -0.358 0.506 1.527; H -0.808 -1.143 2.705; H -2.196 -0.396 1.887; H -1.425 0.423 3.258"}}, {"species": "SiMe(OMe)2", "name": "dimethoxo(methyl)silicon", "formula": "C3H9O2Si", "spin": "doublet", "⟨S²⟩_in_ωB97M-V": 0.751, "starts_relaxed": {"by the learned potential": 32, "by DFT, until clearly higher": 3}, "in_PBE0-D3(BJ)": {"bonds_to_the_centre": [{"ligand": "Me", "count": 1, "distances_Å": {"Si–C": 1.859}, "bond_order": 0.92, "relaxed_force_constant_N_per_m": 286, "ligand's_intrinsic_charge_e": -0.27}, {"ligand": "OMe", "count": 2, "distances_Å": {"Si–O": 1.647}, "bond_order": 0.83, "relaxed_force_constant_N_per_m": 435, "ligand's_intrinsic_charge_e": -0.45}], "angles_degrees": {"C–Si–O": [106], "O–Si–O": [113]}, "centre's_charge_e": {"intrinsic": 1.18, "Bader": 2.32}, "centre's_intrinsic_spin_population": 0.76, "dipole_moment_D": 1.32, "highest_filled_level_eV": -5.39, "orbital_gap_eV": 3.69, "zero_point_energy_kJ_per_mol": 319.3, "entropy_at_298_K_J_per_mol_K": 404, "strongest_harmonic_infrared_bands_[cm⁻¹,km/mol]": [[846, 119], [1141, 160], [1156, 235], [1214, 198], [3019, 136]], "atoms_Å": "Si 0.000 0.000 0.000; C 1.550 -0.557 0.863; H 1.422 -1.560 1.269; H 2.394 -0.558 0.174; H 1.768 0.130 1.685; C -2.554 0.259 0.922; O -1.198 -0.058 1.128; H -2.910 -0.088 -0.054; H -2.717 1.338 0.990; H -3.145 -0.229 1.697; C -0.557 2.312 -1.342; O 0.302 1.520 -0.557; H 0.044 3.047 -1.879; H -1.107 1.712 -2.075; H -1.277 2.846 -0.715"}}, {"species": "Me", "name": "methyl radical", "formula": "CH3", "smiles": "[CH3]", "spin": "doublet", "⟨S²⟩_in_ωB97M-V": 0.753}], "run_times": ["search over shapes, conformers and spins, with the learned potential OrbMol-v2, 3 runs (4 to 19 atoms): 14 to 43 s each on 4 vCPUs (AMD EPYC).", "PBE0-D3(BJ) relaxations and vibrations, in the DFT code (19 atoms): 35 s on 8 vCPUs (AMD EPYC).", "single points in four functionals, with PBE0's charges and bond orders, in the DFT code (19 atoms): 46 s on 8 vCPUs (AMD EPYC).", "PBE0-D3(BJ) relaxations and vibrations, in the DFT code, 2 runs (4 to 15 atoms): 14 to 100 s each on 4 vCPUs (AMD EPYC, Intel Xeon).", "single points in four functionals, with PBE0's charges and bond orders, in the DFT code, 2 runs (4 to 15 atoms): 15 to 67 s each on 4 vCPUs (AMD EPYC).", "CCSD(T) in a triple-zeta basis, and MP2 in a quadruple-zeta one, in the DFT code, 2 runs (15 to 19 atoms): 200 to 248 s each on 16 vCPUs (AMD EPYC).", "CCSD(T) in a triple-zeta basis, and MP2 in a quadruple-zeta one, in the DFT code (4 atoms): 4 s on 4 vCPUs (AMD EPYC).", "PBE0-D3(BJ) single points of the two unrelaxed fragments, in the DFT code (15 atoms): 6 s on 4 vCPUs (AMD EPYC)."]}